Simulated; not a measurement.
{"formula": "In2WO6", "space_group": "P4_2/mnm", "property": "Bader charges", "method": {"name": "r²SCAN, with Bader's analysis of the density", "program": "our DFT code", "known_error": "In our tests on over 100 crystals, our DFT code's and VASP's mean charges of an element differed by 0.01 e in the median, and by about 0.3 e at most, in perchlorates, where our DFT code's match a calculation with all the electrons."}, "notes": ["A Bader charge is not an oxidation state: in a salt it's usually smaller, and in an alloy it also counts how the atoms share the space.", "Our own script averages the atoms' charges, and gives any maximum of the density on a bond between two like atoms of a non-metal or metalloid to those atoms.", "The values leave out spin–orbit coupling.", "The remaining notes are on the crystal's structure and ground state.", "The gap in r²SCAN is typically 20 to 30% too narrow, by our tests."], "values": {"mean_charges_e": {"In": 2.05, "W": 3.21, "O": -1.22}, "mean_basin_volumes_Å3": {"In": 11.5, "W": 8.6, "O": 13.2}}, "structure": {"cell": {"a": 4.817, "c": 9.561}, "sites": [["In", "4e", 0, 0, 0.3355], ["W", "2a", 0, 0, 0], ["O", "4f", 0.2829, 0.2829, 0], ["O", "8j", 0.3117, 0.3117, 0.3504]], "relaxed_in": "r²SCAN", "starting_structure": "a calculated one from the Alexandria database"}, "ground_state": {"method": "r²SCAN", "program": "our DFT code", "energy_above_hull_meV_per_atom": 23, "magnetic_order": "none"}, "notes_on_the_results": {"notes": ["The remaining notes are on the crystal's structure and ground state.", "The crystal lies 23 meV per atom above another structure of this formula, one built by analogy with a form of Fe₂WO₆, in space group Pbcn."]}, "run_times": {"this_property": ["Our DFT code, r²SCAN single point with Bader charges (18 atoms, 192 k-points): 23 s on 4 vCPUs (AMD EPYC)."]}}